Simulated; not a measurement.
{"formula": "WB4", "space_group": "P6_3/mmc", "property": "the elastic constants, and the bulk, shear and Young's moduli", "method": {"name": "small strains, starting from the crystal as relaxed in vdW-DF2", "program": "VASP 6.6.1", "run_in": "vdW-DF2", "as_run": ["VASP strained the relaxed crystal, in vdW-DF2."], "in_general": "The cell is strained slightly along each independent direction, its atoms are relaxed, and the elastic constants are read from the stresses, in the ground state's own method and magnetic order. The moduli are Hill's means for a dense polycrystal at 0 K. They say how a perfect crystal gives at first, and nothing of when it yields or breaks. Our DFT code, VASP or ABINIT gives the forces and stresses, and our own scripts fit the constants to them. Outside our DFT code they also relax the atoms, and they correct VASP's stress for its cutoff.", "caveats": ["Two compounds called WB₄ have this group. This is the stoichiometric one, made under high pressure, and a model of the usual one, which is about WB₄.₂, is calculated apart."]}, "notes": ["VASP strained the relaxed crystal, in vdW-DF2."], "caution": "Some of these results are doubtful; see the notes after them.", "values": {"bulk_modulus_in_GPa": 268, "shear_modulus_in_GPa": 172, "Young's_modulus_in_GPa": 426}, "structure": {"cell": {"a": 2.998, "c": 11.082}, "sites": [["W", "2c", "1/3", "2/3", 0.25], ["B", "4f", "1/3", "2/3", 0.0464], ["B", "4f", "1/3", "2/3", 0.6091]], "relaxed_in": "vdW-DF2", "starting_structure": "a calculated one from the Open Quantum Materials Database"}, "notes_on_the_results": {"notes": ["Elastic constants in GPa (atoms relaxed under strains of about 2%, x along a and y in the plane of a and b): C₁₁ = 507, C₁₂ = 102, C₁₃ = 92.4, C₃₃ = 891, C₄₄ = 104.", "A polycrystal, by Hill's mean: bulk modulus 268 GPa, shear modulus 172 GPa, Young's modulus 426 GPa, Poisson's ratio 0.23.", "A strain moves atoms by up to 0.06 Å, so a constant may depend on the strain's size."]}, "run_times": {"this_calculation": ["The learned potential PET-OMat, finite-difference Hessian to precondition DFT's relaxation, 5 runs (10 atoms): 7 to 12 s each on 4 vCPUs (AMD EPYC), summing to 42 s.", "VASP, vdW-DF2 relaxation in a fixed cell for the elastic constants, 5 runs (10 atoms, 2,166 k-points): from 3.4 min (3 steps) to 22 min (6 steps) on 16 vCPUs, summing to 45 min.", "VASP, vdW-DF2 single point for the elastic constants (10 atoms, 2,166 k-points): 2.2 min on 16 vCPUs (AMD EPYC).", "Together these used 13 vCPU-hours."]}}